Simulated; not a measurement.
{"formula": "ZrTi2Ni6", "space_group": "P-1", "property": "orbital make-up of the electronic states", "method": {"name": "r²SCAN, with Löwdin's projections of the states", "program": "our DFT code", "known_error": "In our tests on 61 crystals, our DFT code and VASP agreed within 0.05 eV on a centre and 1 point on a share nine times in ten, but another choice of orbitals often changes a share by 10 to 60% of itself, and typically moves a centre by 0.1 eV, or by 0.3 for an early metal's d and 0.7 for a metal's p."}, "notes": ["Our DFT code projects the states on free atoms' orbitals, made orthogonal by Löwdin's method, and our own script averages over energy, so counts and shares are approximate.", "A shell's centre is the mean energy of the middle 80% of its filled states, over all its element's atoms, and its marks are the means around their 10% and 90% points. Its count includes its share of the bonds, so a formally empty shell has one too.", "Energies are from the Fermi level, and states are counted down to −12 eV, or −17 for Zr 4d and Ti 3d. A shell may have gaps between its marks, so its centre is a mean and needn't be a level. Weight in a distant band can pull a mark far out, and the centre too.", "Densities of states are of both spins, and are converged to about 5%, except beside narrow peaks and in dips. Those at the Fermi level are averaged over about 0.1 eV, so beside a steep edge they take in its tail.", "The rest of the states lies in shells that aren't named, such as most elements' outer s, or in no orbital, as between the atoms. Most metals' empty p shells aren't projected on, so their neighbours' counts and shares take in part of that weight."], "structure": {"cell": {"a": 4.397, "b": 4.527, "c": 6.232, "alpha": 76.91, "beta": 73.04, "gamma": 87.53}, "sites": [["Zr", "1a", 0, 0, 0], ["Ti", "2i", 0.337, 0.6705, 0.3347], ["Ni", "2i", 0.1161, 0.568, 0.7552], ["Ni", "2i", 0.2282, 0.1303, 0.5326], ["Ni", "2i", 0.4472, 0.2341, 0.1048]], "relaxed_in": "r²SCAN", "starting_structure": "a calculated one from the Alexandria database"}, "values": {"filled_shells": {"Zr 4d": {"electrons_per_atom": 3.3, "centre_eV": -2.55, "lower_mark_eV": -4.3, "upper_mark_eV": -0.5}, "Ti 3d": {"electrons_per_atom": 2.9, "centre_eV": -2.12, "lower_mark_eV": -4.0, "upper_mark_eV": -0.3}, "Ni 3d": {"electrons_per_atom": 8.9, "centre_eV": -1.8, "lower_mark_eV": -3.2, "upper_mark_eV": -0.6}}, "states_at_the_fermi_level_per_eV_per_atom": 0.61, "mean_states_per_eV_per_atom_in_ranges_from_the_fermi_level": {"−1.5 to 0 eV": 1.9, "−0.3 to 0 eV": 0.93, "0 to 0.3 eV": 0.53, "0 to 1.5 eV": 0.53}, "shares_at_the_fermi_level_percent": {"Ni 3d": 43, "Ti 3d": 26, "Zr 4d": 10, "the rest": 21}, "states_at_the_fermi_level_per_eV_per_atom_of_its_element": {"Zr 4d": 0.53, "Ti 3d": 0.72, "Ni 3d": 0.39}}, "ground_state": {"method": "r²SCAN", "program": "our DFT code", "energy_above_hull_meV_per_atom": 109, "magnetic_order": "none"}, "notes_on_the_results": {"notes": ["Within 1.5 eV of the Fermi level the density of states, per eV and atom and averaged over about 0.1 eV, is highest (2.85) at −0.90 eV. Within 1.5 eV of the Fermi level it is lowest (0.39) at +0.75 eV."]}, "run_times": {"this_property": ["Our DFT code, r²SCAN single point with density of states (9 atoms, 432 k-points, 2,880-point k-mesh for the density of states): 77 s on 16 vCPUs (AMD EPYC)."]}}